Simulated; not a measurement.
{"formula": "Yb5Ru19P12", "space_group": "P-62m", "property": "electric field gradients and quadrupole couplings", "method": {"name": "r²SCAN", "program": "dft", "known_error": "In our tests on 74 crystals, none a known magnet or with a U, 83 quadrupole couplings lay typically 10% from the measured ones, but small ones can be far off, and in four salts with nearly degenerate d orbitals Fe's Mössbauer splittings were mostly 1.6 to 3 times too large."}, "notes": ["The gradients are for atoms at rest. Vzz is the tensor's principal value of largest size. A coupling is the size of eQVzz/h, for the isotope's tabulated quadrupole moment Q (Stone, IAEA, INDC(NDS)-0833, 2021). A site's number counts its element's sites in the structure's order.", "Spin–orbit coupling is left out, which can move the gradients at and beside Yb. In our tests it moved some heavy elements' by next to nothing, and Bi's in Bi₂Se₃ by over half.", "The gradients are those of the magnetic state, whose order, uneven filling of the orbitals or slight distortion can give a site a gradient or an asymmetry that the structure's symmetry forbids. Where it makes a site's atoms differ, the largest is given. An NQR line leaves out the hyperfine field of that order, which would split it.", "The remaining notes are on the crystal's structure and ground state.", "r²SCAN binds trivalent Yb too weakly, by about 0.6 eV for each Yb atom beyond its usual error, and divalent YbCl₂ by 0.4, in our tests against measurement. It also puts Yb's filled 4f levels too high, which narrows the gap of a compound of divalent Yb or closes it."], "caution": "Some of these results are doubtful; see the notes after them.", "values": {"sites": {"Yb1": {"Vzz_1e21_V_per_m2": null}, "Yb2": {"Vzz_1e21_V_per_m2": null}, "Ru1": {"Vzz_1e21_V_per_m2": 14.7, "asymmetry": 0.0, "Vzz_axis": "along c", "isotope": "101Ru", "quadrupole_coupling_size_MHz": 164, "highest_NQR_line_MHz": 49.1}, "Ru2": {"Vzz_1e21_V_per_m2": -9.13, "asymmetry": 0.68, "Vzz_axis": "at right angles to c (towards a neighbouring P)", "isotope": "101Ru", "quadrupole_coupling_size_MHz": 102, "highest_NQR_line_MHz": 28.4}, "Ru3": {"Vzz_1e21_V_per_m2": 4.84, "asymmetry": 0.64, "Vzz_axis": "at right angles to c", "isotope": "101Ru", "quadrupole_coupling_size_MHz": 53.8, "highest_NQR_line_MHz": 15.1}, "Ru4": {"Vzz_1e21_V_per_m2": 6.42, "asymmetry": 0.05, "Vzz_axis": "at right angles to c", "isotope": "101Ru", "quadrupole_coupling_size_MHz": 71.4, "highest_NQR_line_MHz": 21.4}, "Ru5": {"Vzz_1e21_V_per_m2": 3.98, "asymmetry": 0.73, "Vzz_axis": "at right angles to c", "isotope": "101Ru", "quadrupole_coupling_size_MHz": 44.2, "highest_NQR_line_MHz": 12.2}, "P1": {"Vzz_1e21_V_per_m2": 3.42, "asymmetry": 0.49}, "P2": {"Vzz_1e21_V_per_m2": -2.12, "asymmetry": 0.64}, "P3": {"Vzz_1e21_V_per_m2": 2.72, "asymmetry": 0.87}}}, "structure": {"cell": {"a": 12.431, "c": 3.955}, "sites": [["Yb", "2c", "1/3", "2/3", 0], ["Yb", "3g", 0.1823, 0, 0.5], ["Ru", "1a", 0, 0, 0], ["Ru", "3f", 0.5549, 0, 0], ["Ru", "3g", 0.7164, 0, 0.5], ["Ru", "6j", 0.1852, 0.807, 0], ["Ru", "6k", 0.1252, 0.4918, 0.5], ["P", "3f", 0.3737, 0, 0], ["P", "3f", 0.8149, 0, 0], ["P", "6k", 0.172, 0.6942, 0.5]], "relaxed_in": "r²SCAN", "starting_structure": "a calculated one from the Materials Project"}, "ground_state": {"method": "r²SCAN", "program": "dft", "energy_above_hull_meV_per_atom": 0, "magnetic_order": "ferromagnetic", "kind_of_order_is_decided_in_this_method": false}, "notes_on_the_results": {"notes": ["In 10²¹ V/m², Vzz comes out as −1.13 (asymmetry 0.00) at Yb1 and +1.88 (asymmetry 0.91) at Yb2. That isn't given as a value, since the f shell may be partly filled, and this calculation can't be relied on for which of its orbitals are filled.", "By Löwdin's projections, Ru1's d orbitals hold 7.61 electrons, and dxy + dx²−y² − (dxz + dyz)/2 − dz² is −0.18, with z along the axis of Vzz; Ru2's d orbitals hold 7.39 electrons, and dxy + dx²−y² − (dxz + dyz)/2 − dz² is −0.02, with z along the axis of Vzz; Ru4's d orbitals hold 7.48 electrons, and dxy + dx²−y² − (dxz + dyz)/2 − dz² is −0.11, with z along the axis of Vzz. These counts move charge from anions to cations, so they compare only between sites with like neighbours, and to about 0.03 electron. A positive imbalance makes Vzz more positive, but uneven p orbitals, which aren't counted, often outweigh it.", "At P1, P2 and P3, a coarser mesh of k-points may change the gradient by up to a quarter, or by 0.04 × 10²¹ V/m² where it is small.", "Where the asymmetry is near 1, Vzz's sign and axis say little.", "The remaining notes are on the crystal's structure and ground state.", "The magnetic order is undecided, since the lowest states are too close to rank with confidence. DFT often gives a metal weak moments that the real one lacks, so this one's may not be real.", "Spin–orbit coupling takes the ground state's density of states at the Fermi level from 0.96 to 1.28 per eV per atom. So large a change may come from a sharp peak, and is then unreliable.", "Spin–orbit coupling takes the ground state's largest spin moment from 0.38 to 0.26 μB."]}, "run_times": {"this_property": ["r²SCAN single point with electric field gradients, with its SCF unconverged, 2 runs (36 atoms, spin-polarised): 32 min (176 k-points) and 58 min (325 k-points) on 16 vCPUs (Intel Xeon).", "r²SCAN single point with electric field gradients, 2 runs (36 atoms, spin-polarised): 32 min (176 k-points) and 48 min (325 k-points) on 32 vCPUs (Intel Xeon).", "r²SCAN single point, with its SCF unconverged (36 atoms, 224 k-points, spin-polarised): 31 min on 16 vCPUs (Intel Xeon).", "r²SCAN single point (36 atoms, 224 k-points, spin-polarised): 64 min on 32 vCPUs (Intel Xeon).", "Together these used 109 vCPU-hours."]}}